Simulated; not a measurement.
{"formula": "LiCd2InS4", "space_group": "Cm", "property": "band gap", "method": {"name": "HSE06, without phonons or spin–orbit coupling, but for the values that name the coupling", "program": "dft", "known_error": "In our tests on 150 semiconductors to which it gave 1 to 4 eV, HSE06 missed the measured gap by 0.3 eV on average, and was up to about 1 eV too narrow in ionic ones."}, "structure": {"cell": {"a": 15.062, "b": 4.083, "c": 7.142, "beta": 118.12}, "sites": [["Li", "2a", 0, 0, 0], ["Cd", "2a", 0.2511, 0, 0.8981], ["Cd", "2a", 0.7479, 0, 0.4192], ["In", "2a", 0.502, 0, 0.476], ["S", "2a", 0.0559, 0, 0.7131], ["S", "2a", 0.3141, 0, 0.3021], ["S", "2a", 0.5591, 0, 0.2097], ["S", "2a", 0.8188, 0, 0.8118]], "relaxed_in": "r²SCAN", "starting_structure": "a calculated one, made by putting other elements into a structure from the Materials Project or the Crystallography Open Database and relaxing it with the learned potential PET-OMat"}, "values": {"band_gap_eV": 2.34, "gap_type": "direct", "valence_top_at": "Γ", "conduction_bottom_at": "Γ", "least_direct_gap_eV": 2.34, "band_gap_with_spin_orbit_eV": 2.33}, "ground_state": {"method": "r²SCAN", "program": "dft", "energy_above_hull_meV_per_atom": 21, "band_gap_eV": 1.78, "magnetic_order": "none"}, "notes_on_the_results": {"notes": ["The gap with spin–orbit coupling is HSE06's, less the 0.01 eV that the coupling takes from the gap in r²SCAN on this structure."]}, "run_times": {"this_property": ["HSE06 single point with band energies (8 atoms, 48 k-points, bands at 2 k-points): 18 s on 16 vCPUs (Intel Xeon 6975P-C).", "r²SCAN+SOC single point with band energies (8 atoms, 48 k-points, with a search for the band edges over many further k-points): 37 s on 16 vCPUs (Intel Xeon).", "Together these used 15 vCPU-minutes.", "Of these, the runs added for a study of the band edges with spin–orbit coupling (methods run: r²SCAN+SOC) used 9.9 vCPU-minutes.", "A calculation may also rest on runs that weren't added for it."]}}